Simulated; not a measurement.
{"formula": "Ca3AgZn3", "space_group": "C2/m", "property": "plasma frequency and Fermi velocity", "method": {"name": "r²SCAN", "program": "The DFT code and BoltzTraP2 26.3.1", "known_error": "In our tests on 28 metals, its plasma frequencies missed the measured ones by 13% in the median and were mostly too high, most of all in the magnets Fe and FeSn, at 1.7 and 2.6 times the measured."}, "notes": ["BoltzTraP2 interpolated the bands from 3727 irreducible k-points. The sums over the Fermi surface are at 300 K, without spin–orbit coupling. The plasma frequency is Drude's, unscreened. All electrons are taken to have one mean free path λ, which isn't calculated. Correlations that make electrons heavier are left out."], "structure": {"cell": {"a": 10.956, "b": 4.405, "c": 14.998, "beta": 109.3}, "sites": [["Ca", "4i", 0.0351, 0, 0.3842], ["Ca", "4i", 0.1087, 0, 0.9225], ["Ca", "4i", 0.2519, 0, 0.2328], ["Ag", "4i", 0.256, 0, 0.6032], ["Zn", "4i", 0.3741, 0, 0.4599], ["Zn", "4i", 0.4038, 0, 0.9227], ["Zn", "4i", 0.4532, 0, 0.7682]], "relaxed_in": "r²SCAN", "starting_structure": "a calculated one from the Alexandria database"}, "values": {"plasma_frequency_eV": 3.94, "rms_fermi_velocity_1e5_m_per_s": 4.67, "resistivity_times_mean_free_path_1e-16_ohm_m2": 16.2, "lowest_plasma_frequency_eV": 2.88, "highest_plasma_frequency_eV": 4.44, "resistivity_times_mean_free_path_along_best_axis_1e-16_ohm_m2": 12.8, "resistivity_times_mean_free_path_along_worst_axis_1e-16_ohm_m2": 29.4}, "ground_state": {"method": "r²SCAN", "program": "dft", "energy_above_hull_meV_per_atom": 31, "magnetic_order": "none"}, "notes_on_the_results": {"notes": ["The plasma frequency is 4.44 eV along b, 4.32 at 6° from the normal to the ab plane and 2.88 at 6° from a, with a root mean square of 3.94. On their own k-mesh, these sums have 0.67 states per eV and atom at the Fermi level.", "The resistivity times λ is 12.8 × 10⁻¹⁶ Ω m² along b, 13.8 at 5° from the normal to the ab plane and 29.4 at 5° from a, with a harmonic mean of 16.2."]}, "run_times": {"this_property": ["r²SCAN single point with band energies, 11 runs (14 atoms, 144 k-points): from 19 s (bands at 82 k-points) to 93 s (bands at 1,242 k-points) on 16 vCPUs (AMD EPYC), summing to 9.4 min.", "BoltzTraP2, band interpolation and Boltzmann transport, 4 runs (14 atoms, 9 bands): from 4 s (82 irreducible k-points) to 19 s (1,564 irreducible k-points) on 4 vCPUs (AMD EPYC), summing to 36 s.", "BoltzTraP2, band interpolation and Boltzmann transport (14 atoms, 9 bands, 3,727 irreducible k-points): 54 s on 32 vCPUs (AMD EPYC).", "Together these used 3.0 vCPU-hours."]}}